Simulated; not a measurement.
{"formula": "TiVCr", "space_group": "I4mm", "property": "orbital make-up of the electronic states", "method": {"name": "r²SCAN, with Löwdin's projections of the states", "program": "our DFT code", "known_error": "In our tests on 61 crystals, our DFT code and VASP agreed within 0.05 eV on a centre and 1 point on a share nine times in ten, but another choice of orbitals often changes a share by 10 to 60% of itself, and typically moves a centre by 0.1 eV, or by 0.3 for an early metal's d and 0.7 for a metal's p."}, "notes": ["Our DFT code projects the states on free atoms' orbitals, made orthogonal by Löwdin's method, and our own script averages over energy, so counts and shares are approximate.", "A shell's centre is the mean energy of the middle 80% of its filled states, over all its element's atoms, and its marks are the means around their 10% and 90% points. Its count includes its share of the bonds, so a formally empty shell has one too.", "Energies are from the Fermi level, and states are counted down to −17 eV. A shell may have gaps between its marks, so its centre is a mean and needn't be a level. Weight in a distant band can pull a mark far out, and the centre too.", "Densities of states are of both spins, and are converged to about 5%, except beside narrow peaks and in dips. Those at the Fermi level are averaged over about 0.1 eV, so beside a steep edge they take in its tail.", "The rest of the states lies in shells that aren't named, such as most elements' outer s, or in no orbital, as between the atoms. Most metals' empty p shells aren't projected on, so their neighbours' counts and shares take in part of that weight.", "The remaining notes are on the crystal's structure and ground state.", "r²SCAN puts the magnetic metals Cr, Fe and Co too low in energy beside many of their compounds, so one that has been made can seem unstable, most of all where that element is among its competing phases.", "r²SCAN can give a metal moments that are too large, or that the real one lacks, and can choose the wrong order."], "values": {"filled_shells": {"Ti 3d": {"electrons_per_atom": 2.9, "centre_eV": -1.47, "lower_mark_eV": -3.0, "upper_mark_eV": -0.3}, "V 3d": {"electrons_per_atom": 3.9, "centre_eV": -1.44, "lower_mark_eV": -2.9, "upper_mark_eV": -0.3}, "Cr 3d": {"electrons_per_atom": 5.2, "centre_eV": -1.74, "lower_mark_eV": -3.0, "upper_mark_eV": -0.6}}, "states_at_the_fermi_level_per_eV_per_atom": 0.91, "mean_states_per_eV_per_atom_in_ranges_from_the_fermi_level": {"−1.5 to 0 eV": 1.43, "−0.3 to 0 eV": 1.13, "0 to 0.3 eV": 0.84, "0 to 1.5 eV": 0.89}, "shares_at_the_fermi_level_percent": {"V 3d": 33, "Ti 3d": 31, "Cr 3d": 20, "the rest": 16}, "states_at_the_fermi_level_per_eV_per_atom_of_its_element": {"Ti 3d": 0.83, "V 3d": 0.91, "Cr 3d": 0.54}}, "structure": {"cell": {"a": 3.052, "c": 9.322}, "sites": [["Ti", "2a", 0, 0, 0], ["V", "2a", 0, 0, 0.3139], ["Cr", "2a", 0, 0, 0.6747]], "relaxed_in": "r²SCAN", "starting_structure": "a calculated one from the Alexandria database"}, "ground_state": {"method": "r²SCAN", "program": "our DFT code", "energy_above_hull_meV_per_atom": 60, "magnetic_order": "antiferromagnetic"}, "notes_on_the_results": {"notes": ["Within 1.5 eV of the Fermi level the density of states, per eV and atom and averaged over about 0.1 eV, is highest (2.06) at −0.95 eV. It stays above half of that from −1.98 to −0.12 eV, which reaches beyond those 1.5 eV. Within 1.5 eV of the Fermi level it is lowest (0.50) at +0.85 eV.", "The remaining notes are on the crystal's structure and ground state.", "The crystal's relaxation began in space group Cm with 3 atoms in the primitive cell, and ended within 0.03 Å of the higher symmetry of space group I4mm."]}, "run_times": {"this_property": ["Our DFT code, r²SCAN single point with density of states (6 atoms, 576 k-points, 3,087-point k-mesh for the density of states, spin-polarised): 35 s on 16 vCPUs (Intel Xeon)."]}}